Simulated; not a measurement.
{"formula": "Sc2AlSnC", "space_group": "P4/mmm", "property": "relaxed structure and formation energy", "method": {"name": "r²SCAN", "program": "dft", "known_error": "On alloys and other crystals with few anions or none in our tests, it missed measured formation enthalpies by 0.05 eV per atom and volumes by 1.5% on average. Its competing phases and elements may have used any of our builds. Put on one zero, their energies agreed within 0.13 meV per atom in nine of ten, but about one magnetic run in fifty ended in another state."}, "notes": ["A learned potential took the relaxation's first steps, and DFT finished it. No distortion of lower symmetry was looked for, except any that an order of spins or orbitals brings, so the crystal may be unstable against one.", "The values with spin–orbit coupling rest on a further run, with no atom moved. All the others leave it out.", "The hull is built from a list of measured and predicted phases of these elements, in the same method. Most of those were relaxed by a learned potential and then loosely by DFT, which in a few left the potential's cell as it was.", "In our tests the cohesive energies of 22 transition metals missed by 0.4 eV per atom on average, and a compound carries its elements' errors in proportion.", "The states at the Fermi level are averaged over about 0.1 eV.", "Our list of phases has no other structure of this formula, so none was compared.", "r²SCAN puts grey tin, the reference for Sn, about 0.1 eV per atom too far below white tin, the metal (against the real difference in Mehl et al., arXiv:2010.07168). So a metal's formation energy can be about 0.1 eV too high for each Sn atom, as our fit to measured intermetallics also finds, with a wide scatter. That changes its energy above the hull only where elemental Sn is a competing phase."], "values": {"formation_energy_eV_per_atom": -0.605, "energy_above_hull_meV_per_atom": 82, "cohesive_energy_eV_per_atom": 5.11, "band_gap_eV": 0.0, "states_at_fermi_level_per_eV_per_atom": 0.49, "unenhanced_sommerfeld_coefficient_mJ_per_K2_per_mol_of_atoms": 1.15, "density_g_per_cm3": 4.82, "volume_Å3_per_atom": 17.06, "magnetic_order": "none", "formation_energy_with_spin_orbit_eV_per_atom": -0.606, "band_gap_with_spin_orbit_eV": 0.0, "states_at_fermi_level_with_spin_orbit_per_eV_per_atom": 0.49, "dimensions_of_bonding": 3, "is_polar": false, "nearest_neighbours_Å": {"Al–C": 2.02, "Sc–C": 2.3, "Sc–Sn": 3.06}, "neighbours": {"Sc": "2 C at 2.30 Å (180° apart), 4 Al at 3.06 Å, 4 Sn at 3.06 Å and 4 Sc at 3.25 Å", "Al": "2 C at 2.02 Å (180° apart), 8 Sc at 3.06 Å and 4 Sn at 3.25 Å", "Sn": "8 Sc at 3.06 Å and 4 Al at 3.25 Å [cuboctahedron]", "C": "2 Al at 2.02 Å (180° apart) and 4 Sc at 2.30 Å [CAl₂Sc₄ octahedron]"}, "lowest_mixture_of_other_formulas": [{"formula": "Sc4Sn2C", "space_group": "I4/mmm", "share_of_atoms": 0.467, "formation_energy_eV_per_atom": -0.855, "structure_is_from": "Alexandria"}, {"formula": "ScAl3C3", "space_group": "P6_3/mmc", "share_of_atoms": 0.311, "formation_energy_eV_per_atom": -0.492, "structure_is_from": "the Materials Project"}, {"formula": "ScSn", "space_group": "I4_1/amd", "share_of_atoms": 0.133, "formation_energy_eV_per_atom": -0.695, "structure_is_by_analogy": true}, {"formula": "ScAl3", "space_group": "Pm-3m", "share_of_atoms": 0.089, "formation_energy_eV_per_atom": -0.481, "structure_is_from": "the Materials Project"}], "energy_above_that_mixture_meV_per_atom": 82}, "structure": {"cell": {"a": 4.6, "c": 4.032}, "sites": [["Sc", "2e", 0, 0.5, 0.5], ["Al", "1a", 0, 0, 0], ["Sn", "1c", 0.5, 0.5, 0], ["C", "1b", 0, 0, 0.5]], "relaxed_in": "r²SCAN", "before_relaxation": {"source": "a calculated one from the Alexandria database", "space_group": "P4/mmm", "cell": {"a": 4.613, "c": 4.059}, "sites": [["Sc", "2e", 0, 0.5, 0.5], ["Al", "1a", 0, 0, 0], ["Sn", "1c", 0.5, 0.5, 0], ["C", "1b", 0, 0, 0.5]]}}, "notes_on_the_results": {"notes": ["The formation energy is relative to hcp Sc (ferromagnetic in r²SCAN, unlike the real metal; the moments lower that metal by about 40 meV per Sc atom), fcc Al, grey Sn and graphite.", "No lower state came from starting with parallel or opposed spins."]}, "run_times": {"relaxation_and_ground_state": ["The learned potential PET-MAD, first guess at the structure, which DFT may not use (5 atoms): 18 s on 4 vCPUs (AMD EPYC).", "r²SCAN single point, 12 runs: from 6 s (5 atoms, 360 k-points, light settings) to 15 s (10 atoms, 180 k-points, spin-polarised, light settings) on 4 vCPUs (AMD EPYC), summing to 2.0 min.", "r²SCAN relaxation (5 atoms, 432 k-points, 5 steps): 15 s on 4 vCPUs (AMD EPYC).", "r²SCAN single point with band energies (5 atoms, 500 k-points, bands at 249 k-points): 10 s on 4 vCPUs (AMD EPYC).", "r²SCAN single point with density of states (5 atoms, 250 k-points, 2,000-point k-mesh for the density of states): 11 s on 4 vCPUs (AMD EPYC).", "r²SCAN+SOC single point with density of states (5 atoms, 250 k-points, 2,000-point k-mesh for the density of states): 14 s on 16 vCPUs (AMD EPYC).", "Together these used 15 vCPU-minutes."]}}